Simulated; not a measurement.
{"formula": "Ba3Sn2VO9", "space_group": "C2/m", "property": "electric field gradients and quadrupole couplings", "method": {"name": "r²SCAN+U (U = 1 eV on V)", "program": "dft", "known_error": "In our tests on 74 crystals, none a known magnet or with a U, 83 quadrupole couplings lay typically 10% from the measured ones, but small ones can be far off, and in four salts with nearly degenerate d orbitals Fe's Mössbauer splittings were mostly 1.6 to 3 times too large."}, "notes": ["The gradients are for atoms at rest. Vzz is the tensor's principal value of largest size. A coupling is the size of eQVzz/h, for the isotope's tabulated quadrupole moment Q (Stone, IAEA, INDC(NDS)-0833, 2021). A site's number counts its element's sites in the structure's order.", "Spin–orbit coupling is left out, which can move the gradients at and beside Sn. In our tests it moved some heavy elements' by next to nothing, and Bi's in Bi₂Se₃ by over half.", "The gradients are those of the magnetic state, whose order, uneven filling of the orbitals or slight distortion can give a site a gradient or an asymmetry that the structure's symmetry forbids. Where it makes a site's atoms differ, the largest is given. An NQR line leaves out the hyperfine field of that order, which would split it.", "The remaining notes are on the crystal's structure and ground state.", "r²SCAN+U can choose the wrong magnetic order, or give one to a crystal that really has none.", "A U can give moments to a compound with one d electron that really has none, as it does the metal SrVO₃, and VO₂, whose ions really pair.", "With a U, an order of the d orbitals can distort a crystal far more than it really does."], "caution": "The crystal's structure or ground state is in some doubt; see the notes after the results.", "values": {"sites": {"Ba1": {"Vzz_1e21_V_per_m2": -1.05, "asymmetry": 0.43, "isotope": "137Ba", "quadrupole_coupling_size_MHz": 5.97, "highest_NQR_line_MHz": 3.07}, "Ba2": {"Vzz_1e21_V_per_m2": -2.74, "asymmetry": 0.2, "isotope": "137Ba", "quadrupole_coupling_size_MHz": 15.6, "highest_NQR_line_MHz": 7.86}, "Sn": {"Vzz_1e21_V_per_m2": 2.91, "asymmetry": 0.02}, "V": {"Vzz_1e21_V_per_m2": 4.9, "asymmetry": 0.03, "Vzz_axis": "towards a neighbouring O", "isotope": "51V", "quadrupole_coupling_size_MHz": 6.16, "highest_NQR_line_MHz": 1.32}, "O1": {"Vzz_1e21_V_per_m2": 10.4, "asymmetry": 0.0, "isotope": "17O", "quadrupole_coupling_size_MHz": 6.41, "highest_NQR_line_MHz": 1.92}, "O2": {"Vzz_1e21_V_per_m2": 10.9, "asymmetry": 0.03, "isotope": "17O", "quadrupole_coupling_size_MHz": 6.74, "highest_NQR_line_MHz": 2.02}, "O3": {"Vzz_1e21_V_per_m2": 6.58, "asymmetry": 0.0, "isotope": "17O", "quadrupole_coupling_size_MHz": 4.07, "highest_NQR_line_MHz": 1.22}, "O4": {"Vzz_1e21_V_per_m2": 9.17, "asymmetry": 0.22, "isotope": "17O", "quadrupole_coupling_size_MHz": 5.68, "highest_NQR_line_MHz": 1.69}}}, "structure": {"cell": {"a": 9.933, "b": 5.789, "c": 7.057, "beta": 90.83}, "sites": [["Ba", "2a", 0, 0, 0], ["Ba", "4i", 0.3349, 0, 0.3358], ["Sn", "4i", 0.3329, 0, 0.8284], ["V", "2c", 0, 0, 0.5], ["O", "2b", 0, 0.5, 0], ["O", "4e", 0.25, 0.25, 0], ["O", "4i", 0.1541, 0, 0.6599], ["O", "8j", 0.0856, 0.2459, 0.3395]], "relaxed_in": "r²SCAN+U (U = 1 eV on V)", "starting_structure": "a calculated one from the Alexandria database"}, "ground_state": {"method": "r²SCAN+U", "program": "dft", "energy_above_hull_meV_per_atom": 60, "magnetic_order": "antiferromagnetic"}, "notes_on_the_results": {"notes": ["By Löwdin's projections, V's d orbitals hold 3.12 electrons, and dxy + dx²−y² − (dxz + dyz)/2 − dz² is +0.59, with z along the axis of Vzz. These counts move charge from anions to cations, so they compare only between sites with like neighbours, and to about 0.03 electron. A positive imbalance makes Vzz more positive, but uneven p orbitals, which aren't counted, often outweigh it.", "The remaining notes are on the crystal's structure and ground state.", "The crystal's relaxation began in space group P-3m1 with 15 atoms in the primitive cell, and didn't keep that symmetry.", "The electrons with a U may settle in several states, and this is the lowest that a search found in this cell."]}, "run_times": {"this_property": ["r²SCAN+U single point with electric field gradients (30 atoms, 120 k-points, spin-polarised): 2.0 min on 16 vCPUs (AMD EPYC).", "r²SCAN+U single point (30 atoms, 120 k-points, spin-polarised): 2.0 min on 16 vCPUs (AMD EPYC).", "Together these used 64 vCPU-minutes."]}}